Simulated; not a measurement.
{"formula": "BaSrPb", "space_group": "Pnma", "property": "orbital make-up of the electronic states", "method": {"name": "r²SCAN, with Löwdin's projections of the states", "program": "our DFT code", "known_error": "In our tests on 61 crystals, our DFT code and VASP agreed within 0.05 eV on a centre and 1 point on a share nine times in ten, but another choice of orbitals often changes a share by 10 to 60% of itself, and typically moves a centre by 0.1 eV, or by 0.3 for an early metal's d and 0.7 for a metal's p."}, "notes": ["Our DFT code projects the states on free atoms' orbitals, made orthogonal by Löwdin's method, and our own script averages over energy, so counts and shares are approximate.", "A shell's centre is the mean energy of the middle 80% of its filled states, over all its element's atoms, and its marks are the means around their 10% and 90% points. Its count includes its share of the bonds, so a formally empty shell has one too.", "Energies are from the valence-band top, and states are counted down to −17 eV. A shell may have gaps between its marks, so its centre is a mean and needn't be a level. Weight in a distant band can pull a mark far out, and the centre too.", "The shares of the highest filled and the lowest empty state are means over any states that are degenerate with them. Those within 0.3 eV can differ, since a flatter band nearby can outweigh that state.", "The rest of the states lies in shells that aren't named, such as most elements' outer s, or in no orbital, as between the atoms. Most metals' empty p shells aren't projected on, so their neighbours' counts and shares take in part of that weight.", "The empty d shells of Ba and Sr are projected on for the shares, and not for the counts.", "The d shells of Ba and Sr are wide enough to take in part of the neighbours' states, so their weight in the filled states can be too high.", "These states are calculated without spin–orbit coupling, which would split Ba 5p and Pb 6p, and could mix or swap the make-up of the band edges.", "The remaining notes are on the crystal's structure and ground state.", "The ground state's two gaps alone don't show whether spin–orbit coupling has inverted the bands.", "Without spin–orbit coupling, the gap in r²SCAN of a compound of Pb, Bi or Po can be far wider than the real one, as it is in PbTe and Bi₂Te₃.", "With spin–orbit coupling a gap in r²SCAN is usually too narrow, unless the bands are inverted, so it needn't be nearer the real one than the gap without."], "structure": {"cell": {"a": 9.014, "b": 5.53, "c": 10.211}, "sites": [["Ba", "4c", 0.0224, 0.25, 0.1799], ["Sr", "4c", 0.1475, 0.25, 0.5756], ["Pb", "4c", 0.2637, 0.25, 0.8949]], "relaxed_in": "r²SCAN", "starting_structure": "a calculated one from the Open Quantum Materials Database"}, "values": {"filled_shells": {"Ba 5p": {"electrons_per_atom": 6.0, "centre_eV": -14.29, "lower_mark_eV": -14.4, "upper_mark_eV": -14.2}, "Pb 6s": {"electrons_per_atom": 1.8, "centre_eV": -7.79, "lower_mark_eV": -7.9, "upper_mark_eV": -7.5}, "Pb 6p": {"electrons_per_atom": 4.4, "centre_eV": -0.91, "lower_mark_eV": -1.9, "upper_mark_eV": -0.4}}, "shares_within_0.3_eV_of_the_valence_band_top_percent": {"Pb 6p": 68, "Sr 4d": 16, "Ba 5d": 12, "the rest": 5}, "shares_within_0.3_eV_of_the_conduction_band_bottom_percent": {"Ba 5d": 57, "Sr 4d": 24, "Pb 6p": 8, "the rest": 10}, "shares_of_the_highest_filled_state_percent": {"Pb 6p": 90, "Sr 4d": 5, "the rest": 5}, "shares_of_the_lowest_empty_state_percent": {"Ba 5d": 61, "Sr 4d": 24, "Pb 6p": 2, "Pb 6s": 1, "the rest": 13}}, "ground_state": {"method": "r²SCAN", "program": "our DFT code", "energy_above_hull_meV_per_atom": 0, "magnetic_order": "none"}, "notes_on_the_results": {"notes": ["The highest energy at which Ba 5p holds most of the states is −14.16 eV, and the next band begins 5.95 eV above that."]}, "run_times": {"this_property": ["Our DFT code, r²SCAN single point with density of states, 2 runs (12 atoms, 72 k-points, 360-point k-mesh for the density of states): 62 to 96 s each on 16 vCPUs (Intel Xeon).", "Of these, the runs added for the analysis of the shells (methods run: r²SCAN) used 26 vCPU-minutes.", "Of these, the runs added for the analysis of the band edges (methods run: r²SCAN) used 17 vCPU-minutes.", "A calculation may also rest on runs that weren't added for it."]}}